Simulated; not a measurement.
{"formula": "PdAu3", "space_group": "Pmmn", "property": "Mössbauer parameters", "of": {"nucleus": "197Au"}, "method": {"name": "r²SCAN", "program": "dft", "known_error": "Those of linear gold(I) were 11 to 38% too small, and those of square-planar gold(III) up to 1.9 mm/s off, most of all where the measured one is near zero."}, "notes": ["Spin–orbit coupling is left out, which can move the gradients at and beside Au. In our tests it moved some heavy elements' by next to nothing, and Bi's in Bi₂Se₃ by over half.", "Where the asymmetry is near 1, the signs and Vzz's axis say little."], "caution": "Some of these results are doubtful; see the notes after them.", "structure": {"origin_choice": 2, "cell": {"a": 4.781, "b": 5.727, "c": 4.926}, "sites": [["Pd", "2a", 0.25, 0.25, 0.1693], ["Au", "2b", 0.25, 0.75, 0.1648], ["Au", "4e", 0.25, 0.5003, 0.6696]], "relaxed_in": "r²SCAN", "starting_structure": "a calculated one from the Open Quantum Materials Database"}, "values": {"sites": {"Au1": {"isomer_shift_mm_per_s": null, "quadrupole_splitting_mm_per_s": 0.18, "Vzz_1e21_V_per_m2": 1.55, "asymmetry": 0.81, "Vzz_axis": "along a"}, "Au2": {"isomer_shift_mm_per_s": null, "quadrupole_splitting_mm_per_s": -0.22, "Vzz_1e21_V_per_m2": -2.09, "asymmetry": 0.18, "Vzz_axis": "towards a neighbouring Au"}}}, "ground_state": {"method": "r²SCAN", "program": "dft", "energy_above_hull_meV_per_atom": 13, "magnetic_order": "none"}, "notes_on_the_results": {"notes": ["The parameters are for atoms at rest. Velocities are for the γ ray of 77.3 keV. The splitting has the sign of eQVzz, for the ground level's tabulated quadrupole moment Q of +547 mb (Stone, IAEA, INDC(NDS)-0833, 2021). A site's number counts its element's sites in the structure's order.", "At Au1 the isomer shift comes out as −0.37 mm/s.", "At Au1, a coarser mesh of k-points changes the quadrupole splitting by 0.01 mm/s.", "At Au2 the isomer shift comes out as −0.31 mm/s.", "By Löwdin's projections in the DFT code, Au1's d orbitals hold 9.77 electrons, and dxy + dx²−y² − (dxz + dyz)/2 − dz² is −0.01, with z along the axis of Vzz; Au2's d orbitals hold 9.76 electrons, and dxy + dx²−y² − (dxz + dyz)/2 − dz² is +0.01, with z along the axis of Vzz. These counts move charge from anions to cations, so they compare only between sites with like neighbours, and to about 0.03 electron. A positive imbalance makes Vzz more positive, but uneven p orbitals, which aren't counted, often outweigh it.", "The isomer shift is against a source in Pt, from the density at the nucleus by a straight line that is fitted to the measured shifts of 12 sites. It misses those by nearly a fifth of their range, so the shift isn't given as a value.", "The remaining notes are on the crystal's structure and ground state.", "The crystal lies 13 meV per atom above another structure of this formula, one built by analogy with a form of PdCu₃, in space group P4/mmm."]}, "run_times": {"this_property": ["r²SCAN single point with electric field gradients (8 atoms, 2,880 k-points): 77 s on 4 vCPUs (Intel Xeon).", "r²SCAN single point with electric field gradients on a coarser k-mesh as a check (8 atoms, 1,386 k-points): 95 s on 4 vCPUs (Intel Xeon).", "r²SCAN single point (8 atoms, 672 k-points): 75 s on 4 vCPUs (Intel Xeon).", "Together these used 16 vCPU-minutes."]}}